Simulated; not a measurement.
{"material": "amorphous Ca₀.₈Al₀.₂O₁.₁ on SiGe", "family": "amorphous insulators on silicon, germanium and other cubic channels", "design": {"channel": "SiGe", "host": "Ca", "guest": "Al", "share": 0.2, "nitrogen": 0}, "what": "one periodic stack of amorphous Ca₀.₈Al₀.₂O₁.₁ and SiGe(001), with two interfaces", "formula": "Al12Ca48Ge44O82Si44", "method": "A stack is periodic, with two abrupt interfaces on SiGe(001), and has no native oxide, interlayer, hydrogen or fixed charge. The insulator has just enough extra anions to take the electrons of the faces' cut bonds. The channel is an unstrained, ordered cell of eight atoms, and not a random alloy. The insulator was melted and quenched between the faces by the learned potential PET-MAD, with every mass set to 25 u, under restraints that keep the channel whole, its back bonds free of anions, the anions apart and the film unpolarised. Then r²SCAN relaxed it for up to about eight steps at one k-point, with the channel's inner planes held, and lined up the two sides by the potentials at their atoms. The insulator's edges are medians over 6 cells of the glass alone, which PET-MAD quenched and r²SCAN relaxed. They are from PBE0 with 1/ε∞ of exact exchange, in one snapshot of PET-MAD's zero-point and 300 K vibrations. The channel's edges are HSE06's at r²SCAN's lattice, with the valence edge raised as spin–orbit coupling raises r²SCAN's. The code is our DFT code, but for the channel's lattice and spin–orbit shift and the glass's ε∞, which are VASP's.", "check_against_measurements": {"summary": "This method failed its check, against internal photoemission from one group on 12 channels and photoemission from seven groups on silicon. Between channels, a change in the insulator's conduction edge over the channel's valence edge was 0.68 eV off (root mean square), where 0.5 was allowed and predicting no change gives 0.70. A change of insulator was 0.69 eV off for electrons, against 0.64, and 0.87 for holes, against 0.92. Without silica, both were about twice as far off as predicting no change. Against internal photoemission, the conduction edges of insulators other than silica lay 0.5 eV too low on silicon, on average, and 0.5 eV too high on germanium. Barriers for holes were 0.7 eV too high on average, and Al₂O₃'s and HfO₂'s on silicon 0.9 to 2.3 eV too high. Nine of the alloy channels weren't compared, SiGe among them. The channel's gap, which the barrier for electrons subtracts, is unchecked, as are the density, the permittivity and the bonds.", "properties": {}}, "caveats": ["The potential feels no long-range field, and it sets where the ions near the interface end up, and so the interface's dipole. Melting eight pairs again in r²SCAN moved their mean barriers by up to 0.7 eV, and the standard errors leave that out.", "A stack has a gap if r²SCAN gives it over 0.3 eV at its one k-point. The others are averaged in, and the mean is unsound if they are the majority.", "By our own rule, a cell is partly crystallised if its cations' strongest Bragg peak is over half a perfect crystal's. Glassy ones have 0.15 to 0.4 of it, and some lie between.", "The hybrid's gaps of these glasses can miss those of real films by about 2 eV either way. Silica's is 9.9 eV against a measured 8.9 (Afanas'ev and Stesmans, 2000)."], "this_stack": {"electron_barrier_ev": 1.975, "hole_barrier_ev": 2.619, "r2scan_gap_at_one_k_point_ev": 1.057}, "mean_of_all_stacks": {"electron_barrier_ev": 1.905, "hole_barrier_ev": 2.688, "percent_with_a_gap": 100.0}, "partly_crystallised": false, "strongest_bragg_peak_of_the_cations": 0.132, "mean_atom_of_the_channel_faces": {"bonds_to_insulator_anions": 2.0, "bonds_to_insulator_cations": 0.0, "bonds_along_the_face": 0.0, "share_with_under_four_bonds": 0.0}, "largest_force_left_ev_angstrom": 0.355, "quench_ps": 13.8, "structure_from_learned_potential": {"lattice_angstrom": [[11.106, 0.0, 0.0], [0.0, 11.106, 0.0], [0.0, 0.0, 33.899]], "sites_fractional": [["Si", 0.0321, 0.0445, 0.4102], ["Ge", 0.2528, 0.2564, 0.4137], ["Si", 0.9886, 0.4693, 0.409], ["Ge", 0.2563, 0.7821, 0.4083], ["Si", 0.4836, 0.9673, 0.4175], ["Ge", 0.7796, 0.2671, 0.4055], ["Si", 0.5303, 0.5214, 0.4085], ["Ge", 0.7408, 0.7293, 0.4133], ["Si", 0.1278, 0.3741, 0.3678], ["Ge", 0.3947, 0.1255, 0.3748], ["Si", 0.1223, 0.8953, 0.3679], ["Ge", 0.3806, 0.63, 0.3715], ["Si", 0.6316, 0.3827, 0.3676], ["Ge", 0.8921, 0.1297, 0.3654], ["Si", 0.6216, 0.8712, 0.3724], ["Ge", 0.8879, 0.6238, 0.3712], ["Si", 0.0097, 0.2544, 0.3253], ["Ge", 0.2566, 0.0121, 0.3287], ["Si", 0.0063, 0.755, 0.3294], ["Ge", 0.251, 0.5059, 0.3291], ["Si", 0.5076, 0.252, 0.3296], ["Ge", 0.7475, 0.0002, 0.33], ["Si", 0.504, 0.7514, 0.3286], ["Ge", 0.7549, 0.5073, 0.3274], ["Si", 0.1223, 0.125, 0.2867], ["Ge", 0.3778, 0.375, 0.2867], ["Si", 0.1223, 0.625, 0.2867], ["Ge", 0.3778, 0.875, 0.2867], ["Si", 0.6223, 0.125, 0.2867], ["Ge", 0.8778, 0.375, 0.2867], ["Si", 0.6223, 0.625, 0.2867], ["Ge", 0.8778, 0.875, 0.2867], ["Si", 0.0027, 0.0, 0.2457], ["Ge", 0.2472, 0.25, 0.2457], ["Si", 0.0027, 0.5, 0.2457], ["Ge", 0.2472, 0.75, 0.2457], ["Si", 0.5027, 0.0, 0.2457], ["Ge", 0.7472, 0.25, 0.2457], ["Si", 0.5027, 0.5, 0.2457], ["Ge", 0.7472, 0.75, 0.2457], ["Si", 0.1223, 0.375, 0.2048], ["Ge", 0.3778, 0.125, 0.2048], ["Si", 0.1223, 0.875, 0.2048], ["Ge", 0.3778, 0.625, 0.2048], ["Si", 0.6223, 0.375, 0.2048], ["Ge", 0.8778, 0.125, 0.2048], ["Si", 0.6223, 0.875, 0.2048], ["Ge", 0.8778, 0.625, 0.2048], ["Si", 0.0027, 0.25, 0.1638], ["Ge", 0.2472, 0.0, 0.1638], ["Si", 0.0027, 0.75, 0.1638], ["Ge", 0.2472, 0.5, 0.1638], ["Si", 0.5027, 0.25, 0.1638], ["Ge", 0.7472, 0.0, 0.1638], ["Si", 0.5027, 0.75, 0.1638], ["Ge", 0.7472, 0.5, 0.1638], ["Si", 0.1223, 0.125, 0.1229], ["Ge", 0.3778, 0.375, 0.1229], ["Si", 0.1223, 0.625, 0.1229], ["Ge", 0.3778, 0.875, 0.1229], ["Si", 0.6223, 0.125, 0.1229], ["Ge", 0.8778, 0.375, 0.1229], ["Si", 0.6223, 0.625, 0.1229], ["Ge", 0.8778, 0.875, 0.1229], ["Si", 0.0013, 0.0039, 0.0819], ["Ge", 0.2569, 0.24, 0.0809], ["Si", 0.0023, 0.5012, 0.0823], ["Ge", 0.2417, 0.7553, 0.0804], ["Si", 0.5032, 0.0005, 0.079], ["Ge", 0.7505, 0.2462, 0.0801], ["Si", 0.5013, 0.5016, 0.0839], ["Ge", 0.7443, 0.7518, 0.0811], ["Si", 0.1217, 0.3666, 0.0454], ["Ge", 0.3908, 0.1239, 0.0332], ["Si", 0.1151, 0.8844, 0.0388], ["Ge", 0.3806, 0.6293, 0.0434], ["Si", 0.6177, 0.3763, 0.0434], ["Ge", 0.8848, 0.123, 0.037], ["Si", 0.616, 0.8711, 0.0372], ["Ge", 0.8854, 0.6344, 0.0416], ["Si", 0.0337, 0.2346, 0.9989], ["Ge", 0.2358, 0.0094, 0.9935], ["Si", 0.9776, 0.7802, 0.9974], ["Ge", 0.2568, 0.4863, 0.0077], ["Si", 0.4919, 0.288, 0.995], ["Ge", 0.7614, 0.9817, 0.9974], ["Si", 0.511, 0.7226, 0.9969], ["Ge", 0.7351, 0.5168, 0.0063], ["O", 0.6967, 0.2084, 0.6195], ["Al", 0.62, 0.5049, 0.5424], ["O", 0.6206, 0.3592, 0.8312], ["O", 0.025, 0.2595, 0.531], ["Ca", 0.2289, 0.4413, 0.8549], ["O", 0.2674, 0.075, 0.6147], ["Ca", 0.4656, 0.0073, 0.8109], ["Ca", 0.8711, 0.157, 0.7511], ["Ca", 0.4616, 0.014, 0.6354], ["O", 0.314, 0.6361, 0.5906], ["O", 0.3345, 0.6442, 0.7806], ["O", 0.9967, 0.4575, 0.5784], ["O", 0.548, 0.006, 0.4577], ["O", 0.0606, 0.5063, 0.4487], ["Ca", 0.2388, 0.0224, 0.881], ["Ca", 0.2303, 0.7842, 0.8237], ["Al", 0.5627, 0.1104, 0.7328], ["O", 0.0976, 0.9289, 0.8492], ["O", 0.4379, 0.7294, 0.9559], ["Al", 0.5994, 0.259, 0.5819], ["Ca", 0.9317, 0.0671, 0.5579], ["O", 0.269, 0.5602, 0.4962], ["O", 0.3982, 0.861, 0.8573], ["O", 0.6966, 0.1613, 0.7108], ["Ca", 0.4854, 0.0461, 0.5214], ["Ca", 0.6279, 0.8509, 0.7014], ["Ca", 0.2298, 0.7231, 0.9302], ["Ca", 0.7754, 0.2579, 0.9406], ["Ca", 0.5775, 0.9674, 0.9064], ["O", 0.869, 0.046, 0.8096], ["O", 0.1849, 0.9208, 0.682], ["Ca", 0.9809, 0.577, 0.6637], ["Al", 0.9537, 0.8192, 0.6206], ["O", 0.5223, 0.197, 0.7752], ["Ca", 0.3459, 0.9442, 0.7225], ["Ca", 0.2333, 0.9381, 0.5677], ["O", 0.0716, 0.2102, 0.7837], ["O", 0.1459, 0.1485, 0.9832], ["O", 0.0997, 0.7899, 0.6007], ["O", 0.4709, 0.4408, 0.443], ["Ca", 0.0156, 0.4059, 0.7737], ["O", 0.3178, 0.1349, 0.5386], ["O", 0.2213, 0.4333, 0.7563], ["Ca", 0.6264, 0.3249, 0.484], ["O", 0.9638, 0.7835, 0.6733], ["O", 0.9656, 0.5554, 0.7305], ["Ca", 0.4994, 0.5157, 0.935], ["O", 0.6915, 0.6718, 0.7254], ["O", 0.8847, 0.3792, 0.4272], ["O", 0.452, 0.8948, 0.5644], ["Ca", 0.2617, 0.7571, 0.645], ["Ca", 0.0761, 0.004, 0.7866], ["Ca", 0.8074, 0.6974, 0.5257], ["Al", 0.0689, 0.3153, 0.5783], ["O", 0.3795, 0.3737, 0.8136], ["O", 0.1945, 0.5172, 0.9609], ["Ca", 0.5506, 0.7216, 0.8494], ["O", 0.8057, 0.9169, 0.5294], ["Ca", 0.3308, 0.4762, 0.6293], ["Al", 0.3541, 0.4887, 0.7761], ["O", 0.4508, 0.1202, 0.6954], ["Ca", 0.7501, 0.6842, 0.9207], ["O", 0.1376, 0.138, 0.4274], ["Al", 0.0446, 0.8886, 0.703], ["O", 0.0454, 0.7168, 0.9617], ["O", 0.9538, 0.0002, 0.4467], ["O", 0.1604, 0.6427, 0.8689], ["O", 0.512, 0.4889, 0.6623], ["O", 0.907, 0.5939, 0.894], ["O", 0.1663, 0.7516, 0.4511], ["Ca", 0.0921, 0.0813, 0.648], ["O", 0.6201, 0.6566, 0.5576], ["Ca", 0.8865, 0.7203, 0.755], ["O", 0.6191, 0.5753, 0.8873], ["O", 0.8614, 0.8574, 0.9806], ["O", 0.501, 0.4568, 0.7552], ["O", 0.4358, 0.7992, 0.6848], ["Ca", 0.4247, 0.6955, 0.5432], ["O", 0.6975, 0.8339, 0.8783], ["O", 0.625, 0.6187, 0.4269], ["O", 0.7939, 0.7816, 0.4588], ["O", 0.9314, 0.9749, 0.6165], ["Al", 0.1364, 0.6167, 0.4758], ["O", 0.0233, 0.4485, 0.8397], ["O", 0.9675, 0.0297, 0.7061], ["Ca", 0.7828, 0.455, 0.854], ["O", 0.8055, 0.4709, 0.6608], ["Ca", 0.4856, 0.2953, 0.8755], ["O", 0.1939, 0.5835, 0.6692], ["Ca", 0.5643, 0.2884, 0.6672], ["O", 0.6427, 0.4156, 0.5845], ["Ca", 0.7942, 0.0702, 0.656], ["Ca", 0.1636, 0.6236, 0.7328], ["Al", 0.3665, 0.4424, 0.4833], ["Al", 0.3151, 0.1991, 0.5859], ["Ca", 0.9404, 0.4291, 0.5058], ["Ca", 0.4932, 0.6171, 0.7127], ["Ca", 0.8924, 0.881, 0.8489], ["O", 0.8368, 0.7257, 0.6012], ["Ca", 0.0058, 0.855, 0.4883], ["Ca", 0.7552, 0.9934, 0.469], ["O", 0.7117, 0.0507, 0.9542], ["O", 0.3735, 0.3775, 0.989], ["Ca", 0.6812, 0.8615, 0.5832], ["O", 0.7344, 0.1973, 0.4491], ["O", 0.4586, 0.2366, 0.6059], ["O", 0.359, 0.4236, 0.9027], ["O", 0.5469, 0.1077, 0.8634], ["Ca", 0.669, 0.5816, 0.6289], ["O", 0.8226, 0.3415, 0.7743], ["O", 0.7851, 0.4691, 0.9599], ["Ca", 0.765, 0.4746, 0.7256], ["O", 0.3693, 0.8811, 0.4294], ["Ca", 0.9873, 0.5152, 0.948], ["O", 0.6246, 0.6291, 0.9858], ["O", 0.2835, 0.0223, 0.7827], ["O", 0.4838, 0.4565, 0.5195], ["O", 0.2804, 0.3125, 0.4637], ["O", 0.612, 0.1971, 0.5351], ["O", 0.5577, 0.2884, 0.9525], ["Ca", 0.836, 0.3557, 0.6103], ["Ca", 0.162, 0.1554, 0.4981], ["O", 0.0917, 0.9862, 0.5262], ["O", 0.9885, 0.3057, 0.9604], ["Ca", 0.1224, 0.6149, 0.5695], ["Ca", 0.7186, 0.1771, 0.8301], ["O", 0.9361, 0.697, 0.8194], ["O", 0.823, 0.2697, 0.8787], ["O", 0.7456, 0.4798, 0.5117], ["O", 0.5525, 0.9625, 0.7515], ["Ca", 0.0065, 0.2306, 0.849], ["Al", 0.5288, 0.3462, 0.7911], ["Ca", 0.2672, 0.2263, 0.7717], ["O", 0.1925, 0.2246, 0.8791], ["Ca", 0.2295, 0.3106, 0.9366], ["O", 0.2562, 0.9485, 0.9463], ["O", 0.6488, 0.9376, 0.6425], ["O", 0.2229, 0.3278, 0.5904], ["Al", 0.0092, 0.6044, 0.8543], ["O", 0.0698, 0.8207, 0.7498], ["O", 0.9905, 0.2215, 0.6114], ["O", 0.0227, 0.6518, 0.5108]]}, "structure_after_r2scan": {"lattice_angstrom": [[11.106, 0.0, 0.0], [0.0, 11.106, 0.0], [0.0, 0.0, 33.899]], "sites_fractional": [["Si", 0.0212, 0.0325, 0.4081], ["Ge", 0.2392, 0.2434, 0.4123], ["Si", 0.9833, 0.4631, 0.4085], ["Ge", 0.2495, 0.7733, 0.4085], ["Si", 0.475, 0.9623, 0.4158], ["Ge", 0.7737, 0.2619, 0.4054], ["Si", 0.5245, 0.512, 0.4076], ["Ge", 0.7331, 0.7206, 0.4119], ["Si", 0.1223, 0.3684, 0.3674], ["Ge", 0.3875, 0.122, 0.3745], ["Si", 0.1193, 0.8864, 0.3676], ["Ge", 0.3752, 0.6242, 0.3719], ["Si", 0.6277, 0.3761, 0.3671], ["Ge", 0.8856, 0.1273, 0.3646], ["Si", 0.6167, 0.8659, 0.3721], ["Ge", 0.8843, 0.6201, 0.3712], ["Si", 0.0052, 0.2507, 0.3247], ["Ge", 0.2524, 0.0069, 0.3286], ["Si", 0.0025, 0.7508, 0.3287], ["Ge", 0.2472, 0.5012, 0.3287], ["Si", 0.5031, 0.2482, 0.329], ["Ge", 0.7434, 0.996, 0.3295], ["Si", 0.4991, 0.7472, 0.3284], ["Ge", 0.7521, 0.5027, 0.3273], ["Si", 0.1223, 0.125, 0.2867], ["Ge", 0.3778, 0.375, 0.2867], ["Si", 0.1223, 0.625, 0.2867], ["Ge", 0.3778, 0.875, 0.2867], ["Si", 0.6223, 0.125, 0.2867], ["Ge", 0.8778, 0.375, 0.2867], ["Si", 0.6223, 0.625, 0.2867], ["Ge", 0.8778, 0.875, 0.2867], ["Si", 0.0027, 0.0, 0.2457], ["Ge", 0.2472, 0.25, 0.2457], ["Si", 0.0027, 0.5, 0.2457], ["Ge", 0.2472, 0.75, 0.2457], ["Si", 0.5027, 0.0, 0.2457], ["Ge", 0.7472, 0.25, 0.2457], ["Si", 0.5027, 0.5, 0.2457], ["Ge", 0.7472, 0.75, 0.2457], ["Si", 0.1223, 0.375, 0.2048], ["Ge", 0.3778, 0.125, 0.2048], ["Si", 0.1223, 0.875, 0.2048], ["Ge", 0.3778, 0.625, 0.2048], ["Si", 0.6223, 0.375, 0.2048], ["Ge", 0.8778, 0.125, 0.2048], ["Si", 0.6223, 0.875, 0.2048], ["Ge", 0.8778, 0.625, 0.2048], ["Si", 0.0027, 0.25, 0.1638], ["Ge", 0.2472, 0.0, 0.1638], ["Si", 0.0027, 0.75, 0.1638], ["Ge", 0.2472, 0.5, 0.1638], ["Si", 0.5027, 0.25, 0.1638], ["Ge", 0.7472, 0.0, 0.1638], ["Si", 0.5027, 0.75, 0.1638], ["Ge", 0.7472, 0.5, 0.1638], ["Si", 0.1223, 0.125, 0.1229], ["Ge", 0.3778, 0.375, 0.1229], ["Si", 0.1223, 0.625, 0.1229], ["Ge", 0.3778, 0.875, 0.1229], ["Si", 0.6223, 0.125, 0.1229], ["Ge", 0.8778, 0.375, 0.1229], ["Si", 0.6223, 0.625, 0.1229], ["Ge", 0.8778, 0.875, 0.1229], ["Si", 0.0008, 0.0026, 0.0813], ["Ge", 0.2538, 0.2433, 0.0801], ["Si", 0.9999, 0.5031, 0.0824], ["Ge", 0.2436, 0.7524, 0.0803], ["Si", 0.502, 0.0005, 0.0797], ["Ge", 0.7458, 0.2496, 0.0815], ["Si", 0.4969, 0.5061, 0.0833], ["Ge", 0.747, 0.7504, 0.0827], ["Si", 0.1185, 0.3738, 0.0439], ["Ge", 0.3841, 0.1193, 0.0332], ["Si", 0.1114, 0.8726, 0.0387], ["Ge", 0.3818, 0.634, 0.0397], ["Si", 0.6099, 0.3748, 0.0445], ["Ge", 0.8761, 0.1268, 0.0392], ["Si", 0.6224, 0.8712, 0.0407], ["Ge", 0.8788, 0.6303, 0.0413], ["Si", 0.0231, 0.2356, 0.0016], ["Ge", 0.2264, 0.0011, 0.9944], ["Si", 0.9696, 0.7735, 0.9967], ["Ge", 0.2541, 0.4919, 0.0045], ["Si", 0.4824, 0.2842, 0.9973], ["Ge", 0.7603, 0.9828, 0.9995], ["Si", 0.5262, 0.7342, 0.997], ["Ge", 0.728, 0.5107, 0.0073], ["O", 0.6664, 0.177, 0.6222], ["Al", 0.6019, 0.4767, 0.5426], ["O", 0.5757, 0.3237, 0.8298], ["O", 0.0023, 0.242, 0.5293], ["Ca", 0.1931, 0.3787, 0.8556], ["O", 0.2381, 0.0427, 0.6135], ["Ca", 0.4308, 0.9667, 0.8134], ["Ca", 0.8373, 0.1186, 0.7531], ["Ca", 0.4318, 0.9798, 0.6339], ["O", 0.2713, 0.6153, 0.59], ["O", 0.2854, 0.5972, 0.7699], ["O", 0.9689, 0.4302, 0.5811], ["O", 0.5372, 0.0022, 0.4565], ["O", 0.0552, 0.4971, 0.4483], ["Ca", 0.2145, 0.9942, 0.8742], ["Ca", 0.1945, 0.7336, 0.8185], ["Al", 0.5238, 0.0738, 0.7349], ["O", 0.0715, 0.8704, 0.8545], ["O", 0.4802, 0.7911, 0.9567], ["Al", 0.5752, 0.2236, 0.5827], ["Ca", 0.9032, 0.0442, 0.5565], ["O", 0.2694, 0.5505, 0.4927], ["O", 0.3476, 0.808, 0.8559], ["O", 0.6573, 0.1308, 0.7145], ["Ca", 0.4671, 0.0156, 0.5214], ["Ca", 0.5891, 0.8108, 0.703], ["Ca", 0.1759, 0.7316, 0.9149], ["Ca", 0.7691, 0.2479, 0.942], ["Ca", 0.5725, 0.937, 0.9157], ["O", 0.8397, 0.0124, 0.8142], ["O", 0.1477, 0.8931, 0.6852], ["Ca", 0.9198, 0.5561, 0.6603], ["Al", 0.9294, 0.8012, 0.6202], ["O", 0.4787, 0.1523, 0.7783], ["Ca", 0.3104, 0.9053, 0.7242], ["Ca", 0.2108, 0.9137, 0.5636], ["O", 0.0343, 0.165, 0.7802], ["O", 0.1288, 0.1375, 0.9908], ["O", 0.0788, 0.8018, 0.6027], ["O", 0.4647, 0.4296, 0.4415], ["Ca", 0.9862, 0.3642, 0.769], ["O", 0.2958, 0.1043, 0.5372], ["O", 0.1798, 0.3845, 0.743], ["Ca", 0.6086, 0.2939, 0.485], ["O", 0.9264, 0.7614, 0.6721], ["O", 0.9212, 0.5179, 0.7283], ["Ca", 0.4162, 0.4937, 0.9328], ["O", 0.6517, 0.6306, 0.7275], ["O", 0.8776, 0.3747, 0.4263], ["O", 0.4238, 0.8674, 0.5644], ["Ca", 0.227, 0.7357, 0.645], ["Ca", 0.0405, 0.9603, 0.7909], ["Ca", 0.7842, 0.6758, 0.5245], ["Al", 0.0422, 0.2891, 0.5779], ["O", 0.3199, 0.3323, 0.807], ["O", 0.2151, 0.54, 0.9562], ["Ca", 0.5178, 0.6947, 0.8541], ["O", 0.7793, 0.8932, 0.5282], ["Ca", 0.2739, 0.4517, 0.6284], ["Al", 0.3035, 0.4405, 0.7681], ["O", 0.4119, 0.0828, 0.6974], ["Ca", 0.7129, 0.6248, 0.9193], ["O", 0.1263, 0.1254, 0.4262], ["Al", 0.0047, 0.8612, 0.7045], ["O", 0.0213, 0.7077, 0.9582], ["O", 0.9412, 0.9843, 0.4438], ["O", 0.1266, 0.5948, 0.8665], ["O", 0.4551, 0.4528, 0.6616], ["O", 0.8773, 0.5451, 0.8915], ["O", 0.1578, 0.7402, 0.4509], ["Ca", 0.0603, 0.0401, 0.6442], ["O", 0.5979, 0.6258, 0.5607], ["Ca", 0.847, 0.6811, 0.7558], ["O", 0.5584, 0.5394, 0.8905], ["O", 0.865, 0.867, 0.9829], ["O", 0.4577, 0.4064, 0.7525], ["O", 0.3973, 0.7601, 0.6863], ["Ca", 0.3988, 0.6665, 0.5457], ["O", 0.673, 0.7948, 0.8806], ["O", 0.6198, 0.6092, 0.4256], ["O", 0.7866, 0.7677, 0.458], ["O", 0.8715, 0.9449, 0.6136], ["Al", 0.1311, 0.6042, 0.4769], ["O", 0.9908, 0.406, 0.8342], ["O", 0.924, 0.9995, 0.705], ["Ca", 0.7566, 0.408, 0.8413], ["O", 0.7522, 0.4379, 0.661], ["Ca", 0.5031, 0.2627, 0.8876], ["O", 0.13, 0.5635, 0.661], ["Ca", 0.5189, 0.2535, 0.6684], ["O", 0.6161, 0.3808, 0.5837], ["Ca", 0.7559, 0.0368, 0.6596], ["Ca", 0.1171, 0.5842, 0.7257], ["Al", 0.3575, 0.426, 0.4809], ["Al", 0.2887, 0.1661, 0.5849], ["Ca", 0.925, 0.4134, 0.5055], ["Ca", 0.4515, 0.5788, 0.7152], ["Ca", 0.86, 0.8364, 0.8524], ["O", 0.8449, 0.6893, 0.5957], ["Ca", 0.9862, 0.8348, 0.4855], ["Ca", 0.7418, 0.9788, 0.468], ["O", 0.7086, 0.045, 0.9554], ["O", 0.3635, 0.3714, 0.9886], ["Ca", 0.6786, 0.8369, 0.5866], ["O", 0.731, 0.1865, 0.4483], ["O", 0.4338, 0.1928, 0.605], ["O", 0.3294, 0.3473, 0.9022], ["O", 0.5122, 0.0653, 0.8676], ["Ca", 0.6069, 0.5355, 0.6294], ["O", 0.7929, 0.3059, 0.7791], ["O", 0.7858, 0.457, 0.9627], ["Ca", 0.7249, 0.4339, 0.727], ["O", 0.3606, 0.8767, 0.4283], ["Ca", 0.9838, 0.5036, 0.9448], ["O", 0.6214, 0.6235, 0.9853], ["O", 0.2461, 0.9787, 0.7865], ["O", 0.4687, 0.4263, 0.5186], ["O", 0.2707, 0.2975, 0.4617], ["O", 0.5982, 0.1635, 0.5359], ["O", 0.5526, 0.2729, 0.9559], ["Ca", 0.8062, 0.3228, 0.6116], ["Ca", 0.1403, 0.1369, 0.4972], ["O", 0.0634, 0.9694, 0.5241], ["O", 0.9906, 0.2954, 0.9592], ["Ca", 0.0681, 0.6092, 0.5764], ["Ca", 0.6734, 0.1341, 0.83], ["O", 0.8991, 0.655, 0.8187], ["O", 0.7736, 0.2384, 0.8775], ["O", 0.728, 0.4579, 0.5119], ["O", 0.5172, 0.9245, 0.7531], ["Ca", 0.9559, 0.1917, 0.8449], ["Al", 0.475, 0.3043, 0.7925], ["Ca", 0.2282, 0.1794, 0.766], ["O", 0.1344, 0.1821, 0.8762], ["Ca", 0.2013, 0.2354, 0.934], ["O", 0.2342, 0.9692, 0.9435], ["O", 0.6149, 0.8988, 0.6449], ["O", 0.1969, 0.2944, 0.5896], ["Al", 0.9765, 0.5581, 0.8513], ["O", 0.0251, 0.7882, 0.7505], ["O", 0.964, 0.1875, 0.6088], ["O", 0.0145, 0.6349, 0.5114]]}, "definitions": "The barrier for holes is the channel's valence edge less the insulator's, and that for electrons is the insulator's conduction edge less the channel's. By our own rule, the glass's valence edge passes over one filled level for every 20 anions, which in oxides usually puts it 0.2 to 0.7 eV under the highest, and with nitrogen can put it further. Its conduction edge passes over up to as many empty levels that are spread over fewer than ten atoms.", "run_times": ["r²SCAN and HSE06 on the channel's crystal in our DFT code (8 atoms): 40 s on 16 vCPUs (AMD EPYC).", "melt, quench and vibrations of the glass with PET-MAD, 6 runs (105 atoms): 868 to 1,106 s each on 4 vCPUs (Intel Xeon).", "r²SCAN relaxation of the glass in our DFT code, 6 runs (105 atoms): 165 to 1,285 s each on 16 vCPUs (AMD EPYC, Intel Xeon).", "levels of the glass in our DFT code, once with HSE06 and twice with dielectric-dependent PBE0, 6 runs (105 atoms): 222 to 807 s each on 16 vCPUs (AMD EPYC, Intel Xeon).", "melt and quench of the insulator on the channel with PET-MAD, 10 runs (230 atoms): 510 to 1,354 s each on 16 vCPUs (AMD EPYC, Intel Xeon).", "r²SCAN relaxation of the stack in our DFT code, 10 runs (230 atoms): 364 to 640 s each on 16 vCPUs (Intel Xeon)."]}